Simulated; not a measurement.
{"formula": "SrLaON", "space_group": "R3m", "property": "relaxed structure and formation energy", "method": {"name": "r²SCAN", "program": "dft", "known_error": "On compounds other than oxides and halides in our tests, it missed measured formation enthalpies by 0.06 eV per atom and volumes by 1.6% on average. Its competing phases and elements may have used any of our builds. Put on one zero, their energies agreed within 0.13 meV per atom in nine of ten, but about one magnetic run in fifty ended in another state."}, "notes": ["A learned potential took the relaxation's first steps, and DFT finished it. No distortion of lower symmetry was looked for, except any that an order of spins or orbitals brings, so the crystal may be unstable against one.", "The hull is built from a list of measured and predicted phases of these elements, in the same method. Most of those were relaxed by a learned potential and then loosely by DFT, which in a few left the potential's cell as it was.", "Our list of phases has no other structure of this formula, so none was compared.", "The gap in r²SCAN is typically 20 to 30% too narrow, by our tests."], "structure": {"cell": {"a": 3.722, "c": 18.144}, "sites": [["Sr", "3a", 0, 0, 0], ["La", "3a", 0, 0, 0.4969], ["O", "3a", 0, 0, 0.2518], ["N", "3a", 0, 0, 0.7624]], "relaxed_in": "r²SCAN", "before_relaxation": {"source": "a calculated one from the Alexandria database", "space_group": "R3m", "cell": {"a": 3.735, "c": 18.24}, "sites": [["Sr", "3a", 0, 0, 0], ["La", "3a", 0, 0, 0.4965], ["O", "3a", 0, 0, 0.2513], ["N", "3a", 0, 0, 0.7629]]}}, "values": {"formation_energy_eV_per_atom": -2.225, "energy_above_hull_meV_per_atom": 29, "cohesive_energy_eV_per_atom": 5.56, "band_gap_eV": 1.96, "gap_is_direct": true, "least_direct_gap_eV": 1.96, "density_g_per_cm3": 5.87, "volume_Å3_per_atom": 18.14, "magnetic_order": "none", "dimensions_of_bonding": 3, "is_polar": true, "nearest_neighbours_Å": {"La–N": 2.48, "Sr–O": 2.61}, "neighbours": {"Sr": "3 O at 2.61 Å and 3 N at 2.76 Å [SrO₃N₃ octahedron, angles 85 to 92°]", "La": "3 N at 2.48 Å and 3 O at 2.68 Å [LaN₃O₃ octahedron, angles 87 to 97°]", "O": "3 Sr at 2.61 Å and 3 La at 2.68 Å", "N": "3 La at 2.48 Å and 3 Sr at 2.76 Å"}, "shortest_distances_of_other_pairs_Å": {"Sr–La": 3.66, "Sr–Sr": 3.72, "La–La": 3.72}, "lowest_mixture_of_other_formulas": [{"formula": "LaN", "space_group": "I4mm", "share_of_atoms": 0.5, "formation_energy_eV_per_atom": -1.531, "structure_is_from": "our own calculations"}, {"formula": "SrO", "space_group": "Fm-3m", "share_of_atoms": 0.5, "formation_energy_eV_per_atom": -2.976, "structure_is_from": "the Materials Project"}], "energy_above_that_mixture_meV_per_atom": 29}, "notes_on_the_results": {"notes": ["Through its 3 O and 3 N, Sr shares edges with 6 Sr and 6 La, and corners with 6 La. Through its 3 O and 3 N, La shares edges with 6 Sr and 6 La, and corners with 6 Sr.", "The formation energy is relative to fcc Sr (ferromagnetic in r²SCAN, unlike the real metal; the moments lower that metal by about 8 meV per Sr atom), double hcp La, O₂ molecules and N₂ molecules.", "The LaN in the mixture lies 12 meV per atom below a measured form, which is in space group Fm-3m (COD 1537959).", "No moments survive from a start with parallel spins.", "The band gap is direct, at the zone-boundary point k = (0, 0.5, 1). Here k is in the reciprocal axes of the conventional cell."]}, "run_times": {"relaxation_and_ground_state": ["The learned potential PET-MAD, first guess at the structure, which DFT may not use (4 atoms): 12 s on 4 vCPUs (AMD EPYC).", "r²SCAN single point, 2 runs (4 atoms): 7 s (108 k-points, spin-polarised) and 7 s (500 k-points) on 4 vCPUs (AMD EPYC).", "r²SCAN relaxation (4 atoms, 108 k-points, 6 steps): 7 s on 4 vCPUs (AMD EPYC).", "r²SCAN single point with band energies, 3 runs (4 atoms, 108 k-points): from 5 s (bands at 20 k-points) to 9 s (bands at 98 k-points) on 4 vCPUs (AMD EPYC), summing to 20 s.", "Together these used 3.5 vCPU-minutes."]}}